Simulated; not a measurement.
{"formula": "CaY7", "space_group": "Fm-3m", "property": "magnetic ground state among collinear orders", "method": {"name": "r²SCAN", "program": "dft", "known_error": "On metals with no moment on V to Ni or in an f shell in our tests, it told rightly whether a magnet has a net moment or is an antiferromagnet in 4 of 7, gave moments to 7 of 18 that have no magnetic order, and made weak magnets' moments several times too large. Its competing phases and elements may have used any of our builds. Put on one zero, their energies agreed within 0.13 meV per atom in nine of ten, but about one magnetic run in fifty ended in another state."}, "notes": ["The moments are spins alone, and a site's is that within a sphere whose radius is about 0.4 of its atom's shortest bond.", "A label such as Y1 counts that element's sites, in the structure's order.", "r²SCAN can give a metal moments that are too large, or that the real one lacks, and can choose the wrong order."], "caution": "Some of these results are doubtful; see the notes after them.", "structure": {"cell": {"a": 10.357}, "sites": [["Ca", "4a", 0, 0, 0], ["Y", "4b", 0.5, 0.5, 0.5], ["Y", "24d", 0, 0.25, 0.25]], "relaxed_in": "r²SCAN", "starting_structure": "a calculated one from the Alexandria database"}, "values": {"magnetic_order": "antiferromagnetic", "kind_of_order_is_decided_in_this_method": true, "net_moment_μB_per_formula_unit": 0.0, "site_moments_μB": {"Y1": [0.59, -0.59], "Y2": [0.62, -0.62, 0.0]}, "list_of_orders": [{"order": "the ground state's order (spins opposed in half of the Y1–Y2 pairs at 6.37 Å)", "energy_meV_per_magnetic_atom": -38}, {"order": "spins opposed in 2/3 of the Y2–Y2 pairs at 5.20 Å (0.7 μB on only 2/7 of the Y)", "energy_meV_per_magnetic_atom": -15.6}, {"order": "parallel spins (0.6 μB on Y)", "energy_meV_per_magnetic_atom": 0}]}, "ground_state": {"method": "r²SCAN", "program": "dft", "energy_above_hull_meV_per_atom": 97}, "notes_on_the_results": {"notes": ["By their coarse meshes of k-points, the list's energies can be several meV off.", "Spins are parallel out to 3.66 Å, and opposed in half of the Y1–Y2 pairs at 6.34 Å and in half of the Y2–Y2 pairs at 6.34 Å. The spins form alternating (111) layers, 6.0 Å apart.", "This is the lowest state found from 16 collinear starts. The list's distances and energies, per magnetic atom, are from rougher runs with fewer k-points, on the structure relaxed from parallel spins. With the two compared states relaxed and with the full k-points, this state lies 41 meV per magnetic atom below parallel spins. The list leaves out further states, from +0.3 up. The atoms that count as magnetic here are 4/7 of the Y.", "In its magnetic order, a distortion strains the crystal by up to 1.1%, which is averaged out in the structure that is given."]}}